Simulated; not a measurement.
{"formula": "Ta", "space_group": "Im-3m", "property": "relaxed structure and ground state", "method": {"name": "rVV10", "program": "VASP 6.6.1", "in_general": "The crystal is relaxed with density functional theory in VASP, a plane-wave PAW code, using rVV10, a nonlocal van der Waals functional, with spin. DFT starts from a learned potential's guess (PET-MAD or PET-OMat) where that lies near the starting structure, and from the starting structure too where the guess goes far. A few collinear magnetic orders are tried wherever a moment survives, and the relaxation keeps the starting symmetry unless such an order lowers it. All this is at 0 K, for perfectly ordered crystals, without zero-point energy, spin–orbit coupling or a Hubbard U. VASP gives the energies, forces and stresses, and our own optimiser moves the atoms and the cell, with the stress corrected for the finite cutoff."}, "structure": {"cell": {"a": 3.339}, "sites": [["Ta", "2a", 0, 0, 0]], "relaxed_in": "rVV10", "starting_structure": "a measured one from the Crystallography Open Database", "before_relaxation": {"space_group": "Im-3m", "cell": {"a": 3.303}, "sites": [["Ta", "2a", 0, 0, 0]]}}, "values": {"volume_Å3_per_atom": 18.61, "density_g_per_cm3": 16.15, "formation_energy_eV_per_atom": 0.0, "band_gap_eV": 0.0, "magnetic_order": "none"}, "measured": ["Measured at an unlisted temperature: a = 3.303 Å (Mueller, Scripta Metallurgica, 1977; COD 1541266). The relaxed volume is 3.3% larger."], "notes_on_the_results": {"notes": ["Relaxed Ta: space group Im-3m, 1 atom in the primitive cell, 18.61 Å³ per atom, 16.15 g/cm³", "Neighbours: Ta has 14 Ta (8 at 2.89 and 6 at 3.34 Å).", "Formation energy: 0.000 eV per atom, from bcc Ta (space group Im-3m).", "Magnetism: no moments. No lower state came from starting with parallel or opposed spins.", "Band gap (rVV10): none, so it is a metal. The density of states at the Fermi level, averaged over about 0.1 eV, is 1.35 per eV per atom."]}, "run_times": {"this_calculation": ["VASP, rVV10 single point, 6 runs (light settings): from 8 s (1 atom, 13×13×13 k-mesh) to 36 s (2 atoms, 1,024 k-points, spin-polarised) on 16 vCPUs, summing to 1.7 min.", "The learned potential PET-OMat, finite-difference Hessian to precondition DFT's relaxation, 2 runs (1 atom): 10 to 11 s each on 4 vCPUs (AMD EPYC).", "VASP, rVV10 relaxation, 2 runs (1 atom): 17 s (14×14×14 k-mesh, 2 steps) and 42 s (18×18×18 k-mesh, 3 steps) on 16 vCPUs.", "VASP, rVV10 single point with band energies (1 atom, 14×14×14 k-mesh, bands at 198 k-points): 18 s on 16 vCPUs (Intel Xeon).", "Together these used 49 vCPU-minutes."]}}